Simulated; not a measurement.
{"fragment": "CH3NCH2", "formula": "C2H5N", "face": "RuAl(100)", "about": "Part of a network of reactions for the thermal atomic layer deposition of RuAl on itself. The slab was cut from the crystal at rev-vdW-DF2's lattice (a = 2.993 Å), and is 8.8 Å thick, with its lowest 57% of atoms held and Al outermost. In rev-vdW-DF2 it had the lowest surface energy of 8 endings of 5 low-index faces that aren't polar, each in its smallest cell, at chemical potentials midway between those of the film's equilibria with its two neighbouring solids. In rev-vdW-DF2's tests of this slab with Cl, CO and an adatom, a finer k-mesh than the energies' moved an energy of adsorption by up to 0.02 eV (0.9%), a wider cell (where the site was the same) by 0.02 eV (0.9%), and more held layers by 0.02 eV (1.2%), where the percentages are of those energies' mean size.", "method": "Plane-wave PAW DFT. rev-vdW-DF2 made the structures and vibrations, from starts that learned potentials proposed, and r²SCAN+rVV10, optB88-vdW and RPBE are single points on those structures. optB88-vdW is close kin to rev-vdW-DF2, so their agreement shows little, and RPBE has no dispersion, so it binds large fragments too weakly. A star marks what is adsorbed. Each fragment is alone in its cell on a clean face, where a film that grows is crowded and rough. Energies are electronic, with no zero-point energy unless they say so. The slab is Al48Ru36, with its lowest 48 atoms held, in a cell of 1.07 nm² by 25 Å, with a dipole correction. Its k-mesh is 2×2 shifted for structures and 3×3 for energies, which are extrapolated from a Gaussian smearing of 0.2 eV. Each energy had a search for lower electronic states. rev-vdW-DF2's also tested for a magnet, and the other methods have spin only where it found one. Free molecules and solids were relaxed in rev-vdW-DF2 too, in cells and meshes of their own, and each method has one cutoff for them and the slab. Atoms count as bonded within 1.22 times the sum of their covalent radii plus 0.1 Å, and hollows of different stacking aren't told apart. Wavenumbers are with the slab held still, so by the reduced mass the stretch of a bond to one of its atoms is too low, by up to about half where that atom is much the lighter.", "search": "The learned potential PET-MAD relaxed 112 starts, which were made by docking it at random sites. It then tried 64 changes to the lowest. Another learned potential relaxed 144 more starts. DFT relaxed 5 of the proposed structures.", "known_errors": ["Against 9 binding energies of H, O and small molecules on Ru, Rh and Ir, derived from measurements, the mean absolute error was 0.33 eV (29% of the mean size) in rev-vdW-DF2, 0.49 (43%) in r²SCAN+rVV10, 0.33 (29%) in optB88-vdW and 0.29 (25%) in RPBE. In rev-vdW-DF2, all of them were too strong. RPBE's error is mostly that of NH₃ and two alkanes, which it binds too weakly or not at all. In rev-vdW-DF2, 7 differences between them of over 0.2 eV (0.61 on average) were 25% off, and 100% had the right sign. So rev-vdW-DF2 missed our pass mark (0.2 eV and 25%, with differences under 50% off and 85% right in sign). Trends between faces are barely tested. No measured case had a halogen, a precursor or a large ligand, or was on Mo or a compound.", "A random 75 early fragments were searched again, about three times as hard and from another seed. In rev-vdW-DF2 that found a state over 0.1 eV lower (3% of a mean formation energy) in 6 of them, by at most 0.8 eV. The larger ones among them had had about 50 to 65 starts on PET-MAD, where later ones have 112."], "adsorption_energy_eV": {"reaction": "CH3NCH2(g) → CH3NCH2*", "rev-vdW-DF2": -1.63, "r²SCAN+rVV10": -1.56, "optB88-vdW": -1.72, "RPBE": -0.91, "range": "0.81 eV, 56% of their mean size (0.16 eV without RPBE)", "signs": "agree"}, "formation_energy_eV": {"reaction": "2 CH4(g) + NH3(g) → CH3NCH2* + 3 H2(g)", "rev-vdW-DF2": 1.47, "r²SCAN+rVV10": 1.93, "optB88-vdW": 1.33, "RPBE": 2.41, "range": "1.08 eV, 61% of their mean size (0.60 eV without RPBE)", "signs": "agree"}, "desorption": {"about": "Whole, by detailed balance with an ideal gas, assuming that every collision sticks with no barrier, on 15 sites a nm². It may react sooner. The adsorbate's atoms vibrate harmonically on a rigid slab, with imaginary modes and those under 50 cm⁻¹ raised to that, which understates the entropy of what is loosely bound.", "°C": [200, 300, 400], "rev-vdW-DF2_zero_point_change_on_adsorbing_eV": 0.02, "free_energy_of_adsorption_at_10_Pa_eV": {"rev-vdW-DF2": [-0.29, -0.02, 0.25], "r²SCAN+rVV10": [-0.22, 0.05, 0.32], "optB88-vdW": [-0.39, -0.11, 0.16], "RPBE": [0.43, 0.7, 0.97]}, "log10_rate_constant_per_s": {"rev-vdW-DF2": [0.9, 3.9, 5.9], "r²SCAN+rVV10": [1.7, 4.5, 6.4], "optB88-vdW": [0.0, 3.1, 5.2], "RPBE": [8.7, 10.2, 11.3], "range": [8.7, 7.1, 6.1], "range_without_RPBE": [1.7, 1.4, 1.2]}}, "in_rev-vdW-DF2": {"bonded": "C to 1 Al; N to 2 Al", "bonds_to_the_slab_Å": {"C1–Al(s)": [2.1], "N4–Al(s)": [1.98, 2.16]}, "own_bonds_Å": {"C1–H2": 1.11, "C1–H3": 1.11, "C1–N4": 1.51, "N4–C5": 1.47, "C5–H6": 1.1, "C5–H7": 1.1, "C5–H8": 1.1}, "bader_charge_e": -1.6, "bader_charges_e": {"C1": -0.35, "H2": -0.05, "H3": -0.02, "N4": -1.44, "C5": 0.31, "H6": -0.01, "H7": -0.02, "H8": -0.01}, "work_function_eV": {"clean": 3.36, "with_it": 3.45}, "largest_move_of_a_slab_atom_Å": 0.31, "wavenumbers_cm-1": "114 158 167 245 275 339 376 539 595 816 1028 1070 1087 1147 1173 1379 1395 1424 1448 2805 2873 2883 2935 2946", "poses_and_their_eV_above_it_on_the_structures_mesh": [["C to 1 Al; N to 2 Al", 0.0], ["C to 1 Al; N to 1 Al", 0.03], ["C to 2 Al and 1 Ru; N to 2 Al", 0.41], ["N to 1 Al", 0.5]], "structure_Å": "C1 0.00 0.00 1.95; H2 -0.91 -0.43 2.41; H3 0.47 0.63 2.73; N4 0.97 -1.11 1.61; C5 1.61 -1.65 2.83; H6 0.85 -2.09 3.51; H7 2.34 -2.43 2.56; H8 2.14 -0.86 3.39; Al(s) -0.40 1.13 0.23; Al(s) 2.02 -0.43 0.08; Al(s) 0.43 -2.60 0.16"}, "run_times": ["a search for a fragment's poses with the learned potential PET-MAD (92 atoms): 657 s on 16 vCPUs (AMD EPYC).", "relaxations with a learned potential, and not DFT (92 atoms): 13 s on one shared H100.", "rev-vdW-DF2 relaxation of a slab, 6 runs (84 to 92 atoms): 28 to 351 s each on 16 vCPUs (AMD EPYC, Intel Xeon).", "rev-vdW-DF2 single point on a slab, with a search for lower electronic states, 4 runs (84 to 92 atoms): 19 to 314 s each on 16 vCPUs (AMD EPYC).", "r²SCAN+rVV10 single point on a slab, with a search for lower electronic states, 2 runs (84 to 92 atoms): 89 to 196 s each on 16 vCPUs (AMD EPYC).", "optB88-vdW single point on a slab, with a search for lower electronic states, 2 runs (84 to 92 atoms): 42 to 53 s each on 16 vCPUs (AMD EPYC).", "RPBE single point on a slab, with a search for lower electronic states, 2 runs (84 to 92 atoms): 21 to 48 s each on 16 vCPUs (AMD EPYC).", "rev-vdW-DF2 force constants of an adsorbate by finite differences in the DFT code, 2 runs (92 atoms): 379 to 431 s each on 16 vCPUs (AMD EPYC)."]}